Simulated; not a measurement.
{"step": "Hf(NH2)F3* → HfF3* + NH2*", "face": "HfN(100)", "about": "Part of a network of reactions for the thermal atomic layer deposition of HfN on itself. The slab was cut from the crystal at rev-vdW-DF2's lattice (a = 4.529 Å), and is 6.9 Å thick, with its lowest 50% of atoms held and Hf and N outermost. In rev-vdW-DF2 it had the lowest surface energy of 6 endings with the film's own formula, of 6 low-index faces that aren't polar, each in its smallest cell. In rev-vdW-DF2's tests of this slab with Cl, CO and an adatom, a finer k-mesh than the energies' moved an energy of adsorption by up to 0.02 eV (1.1%), a wider cell (where the site was the same) by 0.01 eV (0.6%), and more held layers by 0.07 eV (3.0%), where the percentages are of those energies' mean size. Its low work function can bring the program's warning of density in the vacuum, but 7.5 Å more vacuum moved the energies of NH₃, NH₂ and Br by at most 0.001 eV (0.1% of their binding). Vibrations are taken on a rigid slab, so by the reduced mass the stretch of a bond to one of its N, other than H's, can be a quarter or more too low.", "method": "Plane-wave PAW DFT in our DFT code. rev-vdW-DF2 made the structures and vibrations, from starts that learned potentials proposed, and r²SCAN+rVV10, optB88-vdW and RPBE are single points on those structures. optB88-vdW is close kin to rev-vdW-DF2, so their agreement shows little, and RPBE has no dispersion, so it binds large fragments too weakly. A star marks what is adsorbed. Each fragment is alone in its cell on a clean face, where a film that grows is crowded and rough. Energies are electronic, with no zero-point energy unless they say so. The slab is Hf40N40, with its lowest 40 atoms held, in a cell of 1.03 nm² by 25 Å, with a dipole correction. Its k-mesh is 2×2 shifted for structures and 3×3 for energies, which are extrapolated from a Gaussian smearing of 0.2 eV. Each energy had a search for lower electronic states. rev-vdW-DF2's also tested for a magnet, and the other methods have spin only where it found one. Wavenumbers are with the slab held still, so by the reduced mass the stretch of a bond to one of its atoms is too low, by up to about half where that atom is much the lighter. Reactants and products are each at their lowest found, and apart, from runs that aren't among those timed here. Atoms count as bonded within 1.22 times the sum of their covalent radii plus 0.1 Å, and hollows of different stacking aren't told apart.", "search": "The learned potential PET-MAD began 18 scans and 40 guesses with the bonds half made, and refined the lowest, which it also tried at 24 other places. Another learned potential climbed from 32 copies of the lowest tops. DFT tried 3 of the lowest paths, and a lower one may exist. Moves between sites and conformers are taken to be faster than the step. One calculator jumped between all these structures, which is the likely cause of any warning on its trajectory's energy.", "known_errors": ["Against 15 barriers of small molecules on Ru, Rh, Ir and NiAl, derived from measurements (three are those of functionals that match molecular beams, one of them RPBE), the mean absolute error was 0.41 eV (46% of the mean size) in rev-vdW-DF2, 0.50 (55%) in r²SCAN+rVV10, 0.35 (39%) in optB88-vdW and 0.16 (18%) in RPBE. On average rev-vdW-DF2 put the 7 from the gas 0.56 eV (77%) too low, the 5 splittings on the surface 0.29 eV (31%) too low and the 3 recombinations 0.28 eV (22%) too high. In rev-vdW-DF2, 29 differences between them of over 0.2 eV (0.87 on average) were 58% off, and 86% had the right sign. So rev-vdW-DF2 missed our pass mark (0.2 eV and 25%, with differences under 50% off and 85% right in sign). RPBE met it. Trends between faces are barely tested. No measured case had a halogen, a precursor or a large ligand, or was on Mo or a silicide.", "In all 26 whole reactions that were checked against tabulated enthalpies (of metal halides, carbonyls and RuO₄), all four methods put the way from the gaseous precursor to the film too far uphill, by a mean 1.6 to 1.9 eV a molecule (47% to 57% of the mean size). Their spread doesn't show this error, and how it's shared among the steps is unknown.", "A random 162 steps were searched again on PET-MAD alone, about three times as hard and from another seed. In rev-vdW-DF2 its top was over 0.1 eV lower (about 14% of a typical barrier) in 24, and that much higher in 11. Only 10 of the lower ones were converged saddles that lead to the products, and those were at most 0.5 eV lower.", "As a test of the program alone, VASP made r²SCAN+rVV10 single points on the same structures for 1099 steps of smaller fragments without spin. Its barriers differed from our DFT code's by a mean 0.004 eV (0.6% of their mean size), and by at most 0.03."], "outcome": "The top is a saddle that was converged on DFT's forces, with a negative curvature along its mode. DFT relaxations from its two sides gave the structures before and after it. Those could stop at 0.05 eV/Å, so either may be a shelf and no true minimum.", "top_above_the_reactants_eV": {"rev-vdW-DF2": 1.21, "r²SCAN+rVV10": 1.19, "optB88-vdW": 1.14, "RPBE": 0.94, "range": "0.27 eV, 24% of their mean size (0.07 eV without RPBE)"}, "reaction_energy_eV": {"rev-vdW-DF2": 0.93, "r²SCAN+rVV10": 0.84, "optB88-vdW": 0.85, "RPBE": 0.68, "range": "0.25 eV, 30% of their mean size (0.09 eV without RPBE)", "signs": "agree"}, "rates": {"about": "By transition-state theory, at kT/h over the highest in free energy of the top and the two sides, with no tunnelling, diffusion or count of equivalent paths. Where two fragments meet, a constant is per site, and is to be multiplied by both coverages. The adsorbate's atoms vibrate harmonically on a rigid slab, with imaginary modes and those under 50 cm⁻¹ raised to that, which understates the entropy of what is loosely bound.", "°C": [200, 300, 400], "forward": {"rev-vdW-DF2_zero_point_change_to_the_top_eV": -0.02, "rev-vdW-DF2_prefactor_over_the_top_at_300_°C_per_s": "2.2e+13", "log10_rate_constant_per_s": {"rev-vdW-DF2": [0.7, 2.9, 4.5], "r²SCAN+rVV10": [0.8, 3.0, 4.6], "optB88-vdW": [1.4, 3.5, 5.0], "RPBE": [3.5, 5.3, 6.5], "range": [2.8, 2.4, 2.0], "range_without_RPBE": [0.7, 0.6, 0.5]}}, "backward": {"rev-vdW-DF2_zero_point_change_to_the_top_eV": -0.03, "rev-vdW-DF2_prefactor_over_the_top_at_300_°C_per_s": "6.9e+12", "log10_rate_constant_per_s": {"rev-vdW-DF2": [10.1, 10.6, 11.0], "r²SCAN+rVV10": [9.3, 9.9, 10.4], "optB88-vdW": [10.1, 10.6, 10.9], "RPBE": [10.3, 10.8, 11.1], "range": [1.0, 0.9, 0.7], "range_without_RPBE": [0.8, 0.7, 0.6]}}}, "in_rev-vdW-DF2": {"apart": {"Hf(NH2)F3*": "Hf to 4 Hf and 1 N; F to 1 Hf (×3); N to 1 Hf", "HfF3*": "Hf to 4 Hf and 1 N; F to 1 Hf (×2)", "NH2*": "N to 2 Hf"}, "along_the_path": {"before": {"eV_against_the_top_on_the_structures_mesh": -1.14, "parting_Hf1–N5_Å": 2.25, "bonded": "Hf to 4 Hf and 1 N; F to 1 Hf (×2); N to 1 Hf"}, "top": {"eV_against_the_top_on_the_structures_mesh": 0.0, "parting_Hf1–N5_Å": 3.46, "bonded": "Hf to 4 Hf and 1 N; F to 1 Hf (×2); N to 1 Hf"}, "after": {"eV_against_the_top_on_the_structures_mesh": -0.25, "parting_Hf1–N5_Å": 3.96, "bonded": "Hf to 4 Hf and 1 N; F to 1 Hf (×2); N to 2 Hf"}}, "at_the_top": {"bonds_to_the_slab_Å": {"Hf1–N(s)": [2.27], "Hf1–Hf(s)": [3.02, 3.31, 3.31, 3.56], "F2–Hf(s)": [2.21], "F3–Hf(s)": [2.21], "N5–Hf(s)": [2.18]}, "own_bonds_Å": {"Hf1–F2": 2.06, "Hf1–F3": 2.05, "Hf1–F4": 1.92, "N5–H6": 1.02, "N5–H7": 1.02}, "bader_charge_e": -1.09, "bader_charges_e": {"Hf1": 1.8, "F2": -0.78, "F3": -0.78, "F4": -0.72, "N5": -1.28, "H6": 0.34, "H7": 0.33}, "work_function_eV": {"clean": 2.87, "with_it": 3.9}, "d_band_centre_of_the_bonded_atoms_when_clean_eV": 1.44, "largest_move_of_a_slab_atom_Å": 0.19, "wavenumbers_cm-1": "167i 54 75 96 100 122 144 155 195 305 321 419 433 439 507 574 600 624 1499 3363 3458", "structure_Å": "Hf1 0.00 0.00 2.28; F2 -1.27 -1.62 2.12; F3 0.52 1.98 2.14; F4 0.75 -0.40 4.00; N5 -3.35 0.79 1.97; H6 -3.23 -0.09 2.48; H7 -3.61 1.51 2.65; Hf(s) -2.47 1.22 0.02; Hf(s) 0.68 2.25 -0.04; Hf(s) 1.77 -0.86 -0.02; Hf(s) -1.37 -1.90 -0.06; N(s) -0.38 0.20 0.06"}}, "run_times": ["a search for a fragment's poses with the learned potential PET-MAD (87 atoms): 315 s on 16 vCPUs (Intel Xeon).", "a search for a step's saddles with the learned potential PET-MAD (87 atoms): 608 s on 16 vCPUs (Intel Xeon).", "rev-vdW-DF2 search for a saddle and its ends in our DFT code, with the learned potential PET-MAD choosing the steps, 2 runs (87 atoms): 496 to 826 s each on 16 vCPUs (AMD EPYC).", "rev-vdW-DF2 relaxation of a slab in our DFT code (80 atoms): 41 s on 16 vCPUs (AMD EPYC).", "rev-vdW-DF2 single point on a slab in our DFT code, with a search for lower electronic states, 3 runs (80 to 87 atoms): 50 to 947 s each on 16 vCPUs (AMD EPYC, Intel Xeon).", "r²SCAN+rVV10 single point on a slab in our DFT code, with a search for lower electronic states, 2 runs (80 to 87 atoms): 185 to 557 s each on 16 vCPUs (AMD EPYC, Intel Xeon).", "optB88-vdW single point on a slab in our DFT code, with a search for lower electronic states, 2 runs (80 to 87 atoms): 68 to 83 s each on 16 vCPUs (AMD EPYC).", "RPBE single point on a slab in our DFT code, with a search for lower electronic states, 2 runs (80 to 87 atoms): 60 to 232 s each on 16 vCPUs (AMD EPYC, Intel Xeon).", "searches for saddles and their ends with a learned potential, and not DFT (87 atoms): 21 s on one shared H100.", "rev-vdW-DF2 force constants of an adsorbate by finite differences in our DFT code, 2 runs (87 atoms): 401 to 446 s each on 16 vCPUs (AMD EPYC)."]}